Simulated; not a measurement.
{"formula": "Na2CoSi4O10", "space_group": "P-1", "property": "effective masses", "method": {"name": "r²SCAN+U without spin–orbit coupling or phonons, as the bare bands' conductivity masses, averaged over each edge's carriers at 300 K", "program": "The DFT code and BoltzTraP2 26.3.1"}, "notes": ["A carrier's mass is the harmonic mean over directions.", "The distance to the next band is the least at one k-point, among the states within 0.1 eV of the edge.", "A density-of-states mass is that of one band with both spins which would hold as many carriers.", "The moments are held in their order, which a real crystal may have lost at 300 K. Another order, even of nearly the same energy, can halve or double a heavy mass.", "Values are capped at 50 mₑ. A heavier mass is only rough, and the interpolation's noise can make it far too light.", "These masses can depend strongly on the U, and with the same U two codes differed by a quarter in one of our tests. Real carriers in such a crystal may hop as small polarons, which are left out.", "Coordinates of k are in the reciprocal axes of the conventional cell.", "The remaining notes are on the crystal's structure and ground state.", "In our tests on oxides, the gap in r²SCAN with a U missed measured ones by 0.5 eV on average, and was about as often too wide as too narrow.", "r²SCAN+U can choose the wrong magnetic order, or give one to a crystal that really has none."], "caution": "Some of these results are doubtful; see the notes after them.", "structure": {"cell": {"a": 6.948, "b": 7.682, "c": 9.789, "alpha": 101.34, "beta": 102.72, "gamma": 115.47}, "sites": [["Na", "2i", 0.1602, 0.258, 0.478], ["Na", "2i", 0.2366, 0.7742, 0.9213], ["Co", "2i", 0.2554, 0.1919, 0.0788], ["Si", "2i", 0.1087, 0.8638, 0.2404], ["Si", "2i", 0.262, 0.5637, 0.305], ["Si", "2i", 0.3098, 0.1192, 0.7464], ["Si", "2i", 0.4066, 0.7864, 0.6391], ["O", "2i", 0.0675, 0.8937, 0.0823], ["O", "2i", 0.0741, 0.125, 0.6822], ["O", "2i", 0.0963, 0.6445, 0.2296], ["O", "2i", 0.1549, 0.3265, 0.2268], ["O", "2i", 0.2475, 0.895, 0.6378], ["O", "2i", 0.2854, 0.5996, 0.4808], ["O", "2i", 0.3503, 0.046, 0.3647], ["O", "2i", 0.3869, 0.1427, 0.9162], ["O", "2i", 0.4346, 0.7091, 0.7758], ["O", "2i", 0.4844, 0.2949, 0.6959]], "relaxed_in": "r²SCAN+U (U = 2.3 eV on Co)", "starting_structure": "a calculated one from the Materials Project"}, "values": {"electron_mass_mₑ": 2.2, "electron_masses_by_direction_mₑ": {"at 15° from [110]": 1.8, "at 24° from [101]": 2.2, "at 9° from [011]": 2.8}, "electron_density_of_states_mass_mₑ": 0.94, "effective_density_of_conduction_states_at_300_K_per_cm3": 2.3e+19, "conduction_bottom_at": "Γ", "distance_to_the_next_conduction_band_of_its_spin_eV": 0.03, "distance_to_the_conduction_bottom_of_the_other_spin_eV": 0.05, "hole_mass_mₑ": "over 50", "hole_masses_by_direction_mₑ": {"at 10° from a": 28, "at 16° from b": "over 50", "at 5° from the normal to the ab plane": "over 50"}, "hole_density_of_states_mass_mₑ": 12, "effective_density_of_valence_states_at_300_K_per_cm3": 1e+21, "valence_top_at": "zone-boundary point k = (0.5, −0.5, 0)", "distance_to_the_next_valence_band_of_its_spin_eV": 0.04, "distance_to_the_valence_top_of_the_other_spin_eV": 0.28}, "ground_state": {"method": "r²SCAN+U", "program": "dft", "energy_above_hull_meV_per_atom": 0, "magnetic_order": "ferromagnetic", "kind_of_order_is_decided_in_this_method": false}, "notes_on_the_results": {"notes": ["Holes, whose edge lies at the zone-boundary point k = (0.5, −0.5, 0): 28.3 mₑ at 10° from a, 120 at 16° from b and 370 at 5° from the normal to the ab plane, with a harmonic mean of 64. Their density-of-states mass, that of one band with both spins which would hold as many carriers as all their valleys do, is 11.8 mₑ. At the edge's own wavevector, the next band of its spin lies 0.11 eV lower. Among the states within 0.1 eV of the edge, that vertical distance falls to about 0.04 eV. The other spin's edge lies about 0.28 eV lower.", "The remaining notes are on the crystal's structure and ground state.", "The magnetic order is undecided, since the lowest states are too close to rank with confidence."], "on_the_method": {"known_error": "We have no test on magnets or on bands as narrow as its holes', whose masses depend strongly on the functional and the U, and whose real carriers often hop as small polarons."}}, "run_times": {"this_property": ["r²SCAN+U single point with band energies, 5 runs (34 atoms, 96 k-points, spin-polarised): from 61 s (bands at 74 k-points) to 2.6 min (bands at 320 k-points) on 16 vCPUs (AMD EPYC), summing to 8.3 min.", "BoltzTraP2, band interpolation and Boltzmann transport (34 atoms, 9 bands, 310 irreducible k-points): 7 s on 4 vCPUs (AMD EPYC).", "Together these used 2.2 vCPU-hours."]}}